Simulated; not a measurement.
{"material": "amorphous SiO₂/largely crystalline HfO₂ with an oxide layer of 75% Ce and 25% Nb", "family": "dipole layers between amorphous silica and largely crystalline hafnia", "design": {"dopant": "Nb", "codopant": "Ce", "share": 75}, "added_cations_1e14_per_cm2": {"Ce": 5.44, "Nb": 1.81}, "method": "Learned potentials made this structure. NEP89 quenched the two films, and PET-MAD relaxed them, and then, with every mass set to 25 u, melted the middle of the stack at 5000 K, held it at 3200 K for 4.5 ps, cooled it to 1400 K in 9 ps and then to 100 K, and relaxed it. r²SCAN at 500 eV (PAW, Γ point, dipole correction) then relaxed it for up to 12 steps, towards 0.12 eV/Å. Atoms tagged 0 stayed where the potentials put them, and those tagged 2 moved as one body. The undoped stacks' and crystalline oxides' values were calculated beforehand in the DFT code, with the same PAW files. A threshold shift is the vacuum step of a blank, which is the same stack with a layer of HfO₂, less this stack's.", "check_against_measurements": "This method missed its check: for six elements, differences between mean shifts were 0.32 V off, where 0.25 was allowed and predicting no change gives 0.44. That supports a large change's direction, and not its size. The other quantities are unchecked. No measured shift was compared for Ce. No measured shift was compared for Nb.", "limits": "There is no silicon channel, gate metal or fixed charge, and the layer was put at the interface by hand. The potentials have no explicit long-range electrostatics. PET-MAD's energies favour large dipoles more than r²SCAN's do, so it probably exaggerates differences between layers. The slab's free faces can set its gap. The melt's height is fixed by an assumed volume for each oxide, which the added thickness mostly repeats.", "note": "This is one small glass. Its step scatters from glass to glass by 0.6 to 1.2 V, depending on the layer, so only the mean of many is a prediction. A state's shares are as the DFT code divides it among the atoms, and another division would give other shares.", "zero_of_the_shifts": "The blank only adds HfO₂ to HfO₂, which should shift nothing, yet its vacuum step lies 0.26 ± 0.05 V from that of the stack with no layer, for an unknown cause. So the zero of these shifts is unsure by about that much, and those from the blank were mostly more negative than the measured ones.", "threshold_shift_of_all_cells_V": {"mean": -0.548, "standard_error": 0.058, "cells": 121, "mean_from_the_stack_with_no_layer": -0.285}, "r2SCAN": {"vacuum_step_hafnia_less_silica_eV": -0.67, "slab_gap_eV": 1.031, "highest_filled_state_shares": {"O": 0.95, "Si": 0.0, "Hf": 0.05, "Ce": 0.0, "Nb": 0.0}, "lowest_empty_state_shares": {"O": 0.03, "Si": 0.0, "Hf": 0.0, "Ce": 0.97, "Nb": 0.0}, "threshold_shift_V": -1.329, "largest_force_left_eV_per_angstrom": 0.099, "dopants": {"Ce": {"effective_coordination_number": 4.77, "oxygen_bond_angstrom": 2.219, "share_of_its_oxygens_on_Si": 0.2, "share_of_its_oxygens_on_Hf": 0.64}, "Nb": {"effective_coordination_number": 5.1, "oxygen_bond_angstrom": 1.943, "share_of_its_oxygens_on_Si": 0.0, "share_of_its_oxygens_on_Hf": 0.73}}, "Si_O_Si_bridges": 46, "oxygens_on_one_Si": 4, "O_O_bonds": 0}, "HSE06_on_that_structure": {"vacuum_step_hafnia_less_silica_eV": -0.654, "slab_gap_eV": 2.444}, "structure_from_the_learned_potentials": {"cell_angstrom": [10.5, 10.5, 30.0], "elements": "O O O O Si O O Si O O O Si O O Si O O Si O O O O O O O O O O Si O Si O Si O O Si O Si O O O O Si O Si O O Si O O Si Si Si O O Si O O O O O Si Si O Si Si O Si Si Si O O O O O O O O O O O Hf Hf O Hf Hf O O O O O O O O O O O O O Hf O Hf O Hf O O O Hf O O O O Hf O O O O O Hf O Hf O Hf Hf Hf Hf Hf Hf Hf Hf O O O Hf Hf O O Hf O O O Hf O Hf O O Ce Ce O O Ce Nb Ce Ce Nb O O O O Ce O O O O O O O O O", "tags": "1011110101001111001100110100100110001000100101010101011100000001010010011121111122212121112221212222221212111222111122121121111121221222222211121111111111111111111111111", "positions_angstrom": [[1.252, 2.061, 9.976], [8.316, 8.392, 5.661], [5.607, 3.704, 11.541], [1.894, 0.751, 12.105], [1.685, 2.269, 11.521], [8.807, 4.651, 12.413], [6.318, 6.711, 5.482], [4.312, 3.52, 10.64], [1.421, 1.264, 5.736], [8.373, 8.954, 10.174], [6.534, 1.057, 6.161], [5.37, 5.598, 6.174], [4.176, 9.905, 10.451], [4.127, 4.846, 9.696], [8.889, 9.022, 11.725], [0.419, 2.999, 12.252], [9.181, 1.003, 5.803], [1.27, 0.757, 9.033], [6.479, 0.691, 10.526], [8.448, 2.064, 11.78], [0.269, 9.429, 5.937], [5.67, 9.144, 5.969], [7.914, 10.08, 12.479], [3.485, 7.439, 9.467], [2.613, 5.385, 7.777], [6.766, 6.166, 12.351], [7.86, 4.992, 8.339], [8.038, 2.604, 7.519], [5.403, 6.904, 13.041], [3.978, 0.631, 5.937], [2.709, 4.539, 6.393], [8.876, 6.121, 10.315], [3.742, 8.376, 10.8], [3.137, 3.019, 6.69], [5.168, 0.045, 8.235], [8.206, 8.943, 8.561], [1.222, 9.917, 9.882], [0.126, 0.5, 6.32], [1.202, 4.577, 5.801], [2.591, 0.856, 8.107], [2.969, 3.262, 11.646], [9.595, 8.329, 7.983], [6.825, 8.054, 6.244], [4.839, 7.68, 11.725], [2.78, 1.459, 6.606], [4.394, 2.087, 9.817], [8.992, 4.563, 5.999], [8.316, 6.146, 11.85], [10.44, 6.802, 6.009], [6.311, 1.552, 13.118], [10.389, 5.257, 6.482], [1.372, 9.819, 11.498], [3.793, 6.082, 8.618], [10.385, 9.551, 12.026], [9.551, 3.656, 10.077], [7.208, 0.975, 11.952], [3.939, 5.173, 5.505], [8.042, 10.459, 7.996], [7.034, 8.044, 7.873], [0.086, 0.824, 7.932], [4.993, 6.322, 7.575], [9.786, 8.22, 6.367], [7.77, 4.099, 6.989], [8.887, 7.549, 12.405], [9.235, 4.966, 9.208], [5.047, 0.592, 9.754], [6.305, 4.276, 6.331], [5.329, 0.082, 6.612], [9.446, 3.313, 11.648], [7.97, 1.132, 6.884], [10.423, 5.112, 8.116], [2.385, 8.579, 11.71], [4.509, 3.707, 20.786], [2.518, 1.808, 18.928], [5.732, 6.968, 24.463], [9.643, 6.65, 16.441], [1.858, 3.499, 20.652], [8.118, 2.744, 14.784], [10.258, 1.687, 18.806], [4.641, 8.456, 18.691], [8.495, 1.717, 22.701], [1.775, 8.714, 24.09], [4.361, 10.465, 22.99], [2.093, 8.354, 19.134], [9.608, 3.467, 22.99], [5.925, 5.177, 20.43], [5.773, 5.212, 22.507], [9.938, 8.844, 18.562], [2.742, 1.945, 15.796], [3.229, 8.358, 16.515], [8.174, 6.963, 24.516], [2.922, 10.464, 24.514], [3.246, 5.215, 22.702], [2.356, 5.625, 19.491], [0.481, 6.967, 24.462], [4.793, 5.384, 18.686], [5.732, 3.464, 24.465], [0.524, 8.713, 22.505], [2.923, 3.464, 24.518], [1.774, 5.214, 24.09], [8.174, 10.464, 24.514], [7.027, 8.714, 24.091], [4.859, 3.082, 17.721], [1.775, 1.712, 24.09], [10.211, 6.986, 20.827], [0.523, 5.215, 22.503], [1.811, 10.432, 20.614], [0.497, 8.834, 20.381], [4.677, 6.907, 20.956], [3.245, 1.716, 22.701], [8.497, 8.714, 22.701], [8.494, 5.216, 22.7], [1.057, 1.886, 17.138], [7.565, 4.792, 17.704], [1.854, 3.913, 17.416], [4.445, 0.295, 17.626], [8.173, 3.466, 24.517], [5.773, 1.706, 22.508], [3.371, 6.859, 18.144], [0.522, 1.706, 22.506], [3.314, 3.762, 19.194], [7.08, 6.874, 19.883], [7.025, 1.713, 24.092], [5.762, 8.57, 20.411], [3.248, 10.144, 19.154], [0.6, 5.143, 20.408], [0.9, 1.746, 20.466], [8.672, 3.414, 18.805], [4.36, 3.466, 22.994], [5.811, 4.918, 16.692], [2.923, 6.964, 24.515], [5.773, 8.712, 22.507], [9.758, 10.46, 20.742], [9.611, 10.466, 22.988], [7.026, 5.214, 24.092], [3.245, 8.715, 22.7], [0.482, 3.466, 24.459], [4.36, 6.966, 22.991], [5.733, 10.466, 24.463], [0.482, 10.465, 24.462], [9.864, 3.436, 20.745], [8.631, 10.496, 18.737], [9.949, 5.167, 18.713], [9.611, 6.965, 22.988], [1.72, 10.428, 17.592], [4.496, 10.171, 20.746], [6.556, 3.771, 13.51], [8.163, 0.995, 15.621], [5.622, 7.946, 14.257], [4.423, 5.646, 13.426], [5.454, 8.892, 16.257], [0.308, 5.084, 16.682], [1.017, 8.692, 16.803], [8.237, 6.968, 18.064], [4.511, 1.738, 16.435], [7.88, 1.706, 17.899], [4.974, 3.4, 15.214], [5.784, 0.645, 15.536], [7.3, 3.815, 20.122], [3.07, 4.517, 14.748], [9.978, 3.355, 16.797], [3.887, 5.673, 16.322], [6.797, 5.176, 14.984], [10.262, 0.592, 16.11], [6.287, 7.009, 16.96], [7.773, 9.592, 16.983], [1.014, 5.015, 14.934], [1.51, 6.598, 17.247], [7.275, 9.663, 19.758]]}, "structure_after_r2SCAN": {"cell_angstrom": [10.5, 10.5, 30.0], "elements": "O O O O Si O O Si O O O Si O O Si O O Si O O O O O O O O O O Si O Si O Si O O Si O Si O O O O Si O Si O O Si O O Si Si Si O O Si O O O O O Si Si O Si Si O Si Si Si O O O O O O O O O O O Hf Hf O Hf Hf O O O O O O O O O O O O O Hf O Hf O Hf O O O Hf O O O O Hf O O O O O Hf O Hf O Hf Hf Hf Hf Hf Hf Hf Hf O O O Hf Hf O O Hf O O O Hf O Hf O O Ce Ce O O Ce Nb Ce Ce Nb O O O O Ce O O O O O O O O O", "tags": "1011110101001111001100110100100110001000100101010101011100000001010010011121111122212121112221212222221212111222111122121121111121221222222211121111111111111111111111111", "positions_angstrom": [[1.264, 2.058, 9.971], [8.316, 8.392, 5.661], [5.658, 3.684, 11.411], [1.907, 0.721, 12.1], [1.688, 2.236, 11.516], [8.842, 4.62, 12.404], [6.318, 6.711, 5.482], [4.314, 3.498, 10.609], [1.421, 1.264, 5.736], [8.382, 8.928, 10.174], [6.534, 1.057, 6.161], [5.37, 5.598, 6.174], [4.178, 9.877, 10.457], [4.084, 4.833, 9.69], [8.893, 8.988, 11.72], [0.392, 2.916, 12.236], [9.181, 1.003, 5.803], [1.27, 0.757, 9.033], [6.515, 0.614, 10.432], [8.374, 2.066, 11.734], [0.269, 9.429, 5.937], [5.67, 9.144, 5.969], [7.932, 10.072, 12.462], [3.464, 7.441, 9.447], [2.613, 5.385, 7.777], [6.776, 6.086, 12.269], [7.86, 4.992, 8.339], [8.038, 2.604, 7.519], [5.4, 6.755, 12.956], [3.978, 0.631, 5.937], [2.709, 4.539, 6.393], [8.908, 6.118, 10.318], [3.742, 8.349, 10.792], [3.137, 3.019, 6.69], [5.168, 0.045, 8.235], [8.206, 8.943, 8.561], [1.212, 9.915, 9.88], [0.126, 0.5, 6.32], [1.202, 4.577, 5.801], [2.591, 0.856, 8.107], [2.98, 3.225, 11.656], [9.595, 8.329, 7.983], [6.825, 8.054, 6.244], [4.824, 7.603, 11.688], [2.78, 1.459, 6.606], [4.365, 2.046, 9.817], [8.992, 4.563, 5.999], [8.333, 6.106, 11.845], [10.44, 6.802, 6.009], [6.138, 1.447, 12.944], [10.389, 5.257, 6.482], [1.377, 9.794, 11.49], [3.793, 6.082, 8.618], [10.397, 9.501, 12.035], [9.542, 3.64, 10.06], [7.173, 0.924, 11.88], [3.939, 5.173, 5.505], [8.042, 10.459, 7.996], [7.034, 8.044, 7.873], [0.086, 0.824, 7.932], [4.993, 6.322, 7.575], [9.786, 8.22, 6.367], [7.77, 4.099, 6.989], [8.871, 7.522, 12.422], [9.235, 4.966, 9.208], [5.039, 0.566, 9.75], [6.305, 4.276, 6.331], [5.329, 0.082, 6.612], [9.431, 3.276, 11.626], [7.97, 1.132, 6.884], [10.423, 5.112, 8.116], [2.384, 8.552, 11.705], [4.498, 3.272, 20.568], [2.517, 1.404, 18.729], [5.71, 6.533, 24.248], [9.588, 6.176, 16.277], [1.85, 3.081, 20.444], [8.138, 2.449, 14.555], [10.276, 1.283, 18.57], [4.632, 8.076, 18.489], [8.473, 1.281, 22.486], [1.753, 8.278, 23.874], [4.339, 10.03, 22.775], [2.096, 7.956, 18.945], [9.587, 3.032, 22.775], [5.919, 4.734, 20.244], [5.751, 4.776, 22.292], [9.964, 8.428, 18.309], [2.786, 1.517, 15.585], [3.224, 8.015, 16.348], [8.152, 6.528, 24.3], [2.9, 10.029, 24.299], [3.224, 4.78, 22.487], [2.327, 5.205, 19.285], [0.46, 6.531, 24.246], [4.778, 4.989, 18.509], [5.71, 3.029, 24.25], [0.502, 8.278, 22.289], [2.901, 3.029, 24.302], [1.752, 4.779, 23.874], [8.152, 10.029, 24.299], [7.005, 8.278, 23.876], [4.876, 2.702, 17.536], [1.753, 1.277, 23.875], [10.187, 6.564, 20.569], [0.501, 4.78, 22.288], [1.794, 10.02, 20.4], [0.491, 8.419, 20.164], [4.634, 6.487, 20.718], [3.224, 1.28, 22.486], [8.475, 8.278, 22.485], [8.472, 4.78, 22.484], [1.086, 1.469, 16.913], [7.552, 4.37, 17.591], [1.895, 3.526, 17.142], [4.451, -0.061, 17.413], [8.151, 3.031, 24.302], [5.751, 1.271, 22.292], [3.34, 6.475, 18.003], [0.5, 1.27, 22.29], [3.308, 3.346, 18.993], [7.094, 6.42, 19.785], [7.003, 1.277, 23.876], [5.751, 8.127, 20.218], [3.251, 9.757, 18.954], [0.597, 4.713, 20.214], [0.892, 1.331, 20.256], [8.654, 2.981, 18.66], [4.338, 3.03, 22.779], [5.823, 4.597, 16.588], [2.901, 6.529, 24.3], [5.752, 8.277, 22.292], [9.723, 10.028, 20.492], [9.589, 10.03, 22.773], [7.004, 4.779, 23.877], [3.224, 8.279, 22.485], [0.46, 3.031, 24.244], [4.339, 6.531, 22.776], [5.711, 10.03, 24.248], [0.46, 10.03, 24.246], [9.857, 3.0, 20.533], [8.655, 10.073, 18.5], [9.976, 4.7, 18.498], [9.589, 6.53, 22.773], [1.717, 10.03, 17.404], [4.508, 9.75, 20.534], [6.594, 3.618, 13.402], [8.222, 0.697, 15.412], [5.647, 7.746, 14.198], [4.435, 5.485, 13.306], [5.539, 8.582, 16.222], [0.294, 4.668, 16.489], [1.06, 8.306, 16.536], [8.31, 6.546, 18.005], [4.552, 1.391, 16.213], [7.889, 1.302, 17.706], [4.986, 3.137, 15.064], [5.848, 0.31, 15.353], [7.296, 3.358, 19.978], [3.104, 4.278, 14.608], [10.012, 2.935, 16.528], [3.92, 5.404, 16.176], [6.81, 4.974, 14.905], [10.329, 0.213, 15.841], [6.374, 6.671, 16.936], [7.832, 9.272, 16.703], [1.058, 4.701, 14.732], [1.49, 6.225, 17.045], [7.284, 9.086, 19.378]]}, "run_times": ["melt and quench of 2 cells with the learned potential PET-MAD, 64 runs (169 atoms): 2,095 to 5,695 s each on 4 vCPUs (AMD EPYC, Intel Xeon).", "r²SCAN relaxation, 127 runs (169 atoms): 546 to 6,864 s each on 16 vCPUs (AMD EPYC, Intel Xeon).", "HSE06 single point, 4 runs (169 atoms): 672 to 1,962 s each on 16 vCPUs (AMD EPYC, Intel Xeon).", "r²SCAN relaxation, with no result as it passed its time limit: 21,604 s on 16 vCPUs (Intel Xeon)."]}